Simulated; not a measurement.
{"formula": "Cd2PbSb2", "space_group": "P-3m1", "property": "relaxed structure and formation energy", "method": {"name": "r²SCAN+rVV10", "program": "dft"}, "notes": ["A learned potential took the relaxation's first steps, and DFT finished it. No distortion of lower symmetry was looked for, except any that an order of spins or orbitals brings, so the crystal may be unstable against one.", "The hull is built from a list of measured and predicted phases of these elements, in the same method. Most of those were relaxed by a learned potential and then loosely by DFT, which in a few left the potential's cell as it was.", "Without spin–orbit coupling, which lowers free atoms of Tl, Pb, Bi and Po, the cohesive energy is too high.", "The formation energy is relative to hcp Cd, fcc Pb and rhombohedral Sb.", "Our list of phases has no other structure of this formula, so none was compared.", "Without spin–orbit coupling, the gap in r²SCAN+rVV10 of a compound of Pb, Bi or Po can be far wider than the real one, as it is in PbTe and Bi₂Te₃.", "With spin–orbit coupling a gap in r²SCAN+rVV10 is usually too narrow, so it needn't be nearer the real one than the gap without."], "caution": "Some of these results are doubtful; see the notes after them.", "structure": {"cell": {"a": 4.699, "c": 7.617}, "sites": [["Cd", "2d", "1/3", "2/3", 0.3729], ["Pb", "1a", 0, 0, 0], ["Sb", "2d", "1/3", "2/3", 0.763]], "relaxed_in": "r²SCAN+rVV10", "before_relaxation": {"source": "a guess, made by putting other elements into another crystal's structure, and relaxing or resizing it with learned potentials", "space_group": "P-3m1", "cell": {"a": 4.7, "c": 7.749}, "sites": [["Cd", "2d", "1/3", "2/3", 0.3758], ["Pb", "1a", 0, 0, 0], ["Sb", "2d", "1/3", "2/3", 0.7614]]}}, "values": {"formation_energy_eV_per_atom": -0.088, "energy_above_hull_meV_per_atom": 0, "cohesive_energy_eV_per_atom": 2.36, "band_gap_eV": 0.17, "gap_is_direct": false, "least_direct_gap_eV": 0.47, "density_g_per_cm3": 7.7, "volume_Å3_per_atom": 29.13, "magnetic_order": "none", "formation_energy_with_spin_orbit_eV_per_atom": -0.06, "band_gap_with_spin_orbit_eV": 0.0, "states_at_fermi_level_with_spin_orbit_per_eV_per_atom": null, "dimensions_of_bonding": 3, "is_polar": false, "nearest_neighbours_Å": {"Cd–Sb": 2.9, "Pb–Sb": 3.26}, "neighbours": {"Cd": "4 Sb (3 at 2.90 and 1 at 2.97 Å) and 3 Cd at 3.33 Å", "Pb": "6 Sb at 3.26 Å [octahedron]", "Sb": "4 Cd (3 at 2.90 and 1 at 2.97 Å) and 3 Pb at 3.26 Å"}, "shortest_distances_of_other_pairs_Å": {"Cd–Pb": 3.93}, "lowest_mixture_of_other_formulas": [{"formula": "CdSb", "space_group": "Pbca", "share_of_atoms": 0.8, "formation_energy_eV_per_atom": -0.082, "structure_is_from": "the Materials Project"}, {"formula": "Pb", "share_of_atoms": 0.2}], "energy_above_that_mixture_meV_per_atom": -23}, "notes_on_the_results": {"notes": ["The values with spin–orbit coupling rest on a further run, with no atom moved. All the others leave it out. In our tests on four compounds of Pb, formation energies lay 0.12 eV per atom below measured enthalpies on average without the coupling, and 0.03 below with it. Its states at the Fermi level have no value with spin–orbit coupling, since the mesh of k-points doesn't resolve so few.", "With a gap as narrow as this crystal's, r²SCAN+rVV10 can put the wrong valley lowest, as it does in Ge.", "The relaxed crystal is itself among the listed phases, one built by analogy with a form of SrCd₂Sb₂.", "No moments survive from a start with parallel spins.", "The band gap is indirect, from a point near k = (0, 0.06, 0.37) to Γ. The least direct gap lies at a point near k = (0, 0, 0.21). Here k is in the reciprocal axes of the conventional cell.", "With spin–orbit coupling it has no gap, as the valence and conduction bands overlap by at least 0.02 eV."], "on_the_method": {"known_error": "On compounds with a large volume per atom in our tests, it missed measured formation enthalpies by 0.06 eV per atom and volumes by 1.7% on average. Its competing phases and elements may have used any of our builds. Put on one zero, their energies agreed within 0.13 meV per atom in nine of ten, but about one magnetic run in fifty ended in another state."}}, "run_times": {"relaxation_and_ground_state": ["The learned potential PET-MAD, first guess at the structure, which DFT may not use (5 atoms): 15 s on 4 vCPUs (AMD EPYC).", "r²SCAN+rVV10 single point, 6 runs (5 atoms): from 7 s (108 k-points, light settings) to 13 s (320 k-points) on 4 vCPUs (Intel Xeon), summing to 64 s.", "r²SCAN+rVV10 relaxation (5 atoms, 144 k-points, 5 steps): 13 s on 4 vCPUs (Intel Xeon).", "r²SCAN+rVV10 single point with band energies, 4 runs (5 atoms, 196 k-points): from 10 s (bands at 6 k-points) to 25 s (bands at 118 k-points) on 4 vCPUs (Intel Xeon), summing to 61 s.", "r²SCAN+rVV10+SOC single point with band energies (5 atoms, 108 k-points, bands at 11 k-points): 25 s on 4 vCPUs (Intel Xeon).", "r²SCAN+rVV10+SOC single point with density of states (5 atoms, 144 k-points, 1,152-point k-mesh for the density of states): 43 s on 16 vCPUs (Intel Xeon).", "Together these used 23 vCPU-minutes."]}}